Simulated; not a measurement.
{"formula": "Cr4ZnGaN2", "space_group": "P-6m2", "property": "relaxed structure and formation energy", "method": {"name": "r²SCAN", "program": "dft", "known_error": "On magnetic metals in our tests, it missed measured formation enthalpies by 0.08 eV per atom and volumes by 2% on average. Its competing phases and elements may have used any of our builds. Put on one zero, their energies agreed within 0.13 meV per atom in nine of ten, but about one magnetic run in fifty ended in another state."}, "notes": ["A learned potential took the relaxation's first steps, and DFT finished it. No distortion of lower symmetry was looked for, except any that an order of spins or orbitals brings, so the crystal may be unstable against one.", "The hull is built from a list of measured and predicted phases of these elements, in the same method. Most of those were relaxed by a learned potential and then loosely by DFT, which in a few left the potential's cell as it was.", "In our tests the cohesive energies of 22 transition metals missed by 0.4 eV per atom on average, and a compound carries its elements' errors in proportion.", "The states at the Fermi level are averaged over about 0.1 eV.", "A label such as Cr1 counts that element's sites, in the structure's order.", "Our list of phases has no other structure of this formula, so none was compared.", "r²SCAN can give a metal moments that are too large, or that the real one lacks, and can choose the wrong order."], "values": {"formation_energy_eV_per_atom": -0.42, "energy_above_hull_meV_per_atom": 65, "cohesive_energy_eV_per_atom": 3.9, "band_gap_eV": 0.0, "states_at_fermi_level_per_eV_per_atom": 0.42, "unenhanced_sommerfeld_coefficient_mJ_per_K2_per_mol_of_atoms": 0.98, "density_g_per_cm3": 6.62, "volume_Å3_per_atom": 11.64, "magnetic_order": "antiferromagnetic", "kind_of_order_is_decided_in_this_method": true, "net_moment_μB_per_formula_unit": 0.0, "dimensions_of_bonding": 3, "is_polar": false, "nearest_neighbours_Å": {"Cr–N": 2.01, "Cr–Ga": 2.66, "Cr–Zn": 2.72}, "neighbours": {"Cr1": "3 N at 2.01 Å, 3 Ga at 2.66 Å and 9 Cr (6 at 2.86 and 3 at 2.87 Å)", "Cr2": "3 N at 2.04 Å, 3 Zn at 2.72 Å and 9 Cr (6 at 2.86 and 3 at 2.87 Å)", "Zn": "6 Cr at 2.72 Å and 6 Zn at 2.86 Å [anticuboctahedron]", "Ga": "6 Cr at 2.66 Å and 6 Ga at 2.86 Å [anticuboctahedron]", "N": "6 Cr (3 at 2.01 and 3 at 2.04 Å) [NCr₆ octahedron]"}, "lowest_mixture_of_other_formulas": [{"formula": "CrN", "space_group": "Fm-3m", "share_of_atoms": 0.5, "formation_energy_eV_per_atom": -0.862, "structure_is_from": "the Materials Project"}, {"formula": "CrGa", "space_group": "P4/mmm", "share_of_atoms": 0.208, "formation_energy_eV_per_atom": -0.126, "structure_is_by_analogy": true}, {"formula": "CrZn2", "space_group": "P6_3/mmc", "share_of_atoms": 0.188, "formation_energy_eV_per_atom": -0.114, "structure_is_by_analogy": true}, {"formula": "Cr4Ga", "space_group": "I4/m", "share_of_atoms": 0.104, "formation_energy_eV_per_atom": -0.062, "structure_is_from": "Alexandria"}], "energy_above_that_mixture_meV_per_atom": 65}, "structure": {"cell": {"a": 2.857, "c": 13.176}, "sites": [["Cr", "2g", 0, 0, 0.3418], ["Cr", "2h", "1/3", "2/3", 0.1638], ["Zn", "1a", 0, 0, 0], ["Ga", "1d", "1/3", "2/3", 0.5], ["N", "2i", "2/3", "1/3", 0.2548]], "relaxed_in": "r²SCAN", "before_relaxation": {"source": "a calculated one from the Open Quantum Materials Database", "space_group": "P-6m2", "cell": {"a": 2.866, "c": 12.528}, "sites": [["Cr", "2g", 0, 0, 0.3339], ["Cr", "2h", "1/3", "2/3", 0.1699], ["Zn", "1a", 0, 0, 0], ["Ga", "1d", "1/3", "2/3", 0.5], ["N", "2i", "2/3", "1/3", 0.2504]]}}, "notes_on_the_results": {"notes": ["Through its 3 N, each Cr shares edges with 3 Cr, and corners with 9 Cr (Cr–N–Cr 89 to 179°). That count leaves out Zn and Ga.", "The formation energy is relative to antiferromagnetic bcc Cr, hcp Zn, α-Ga and N₂ molecules.", "In its magnetic order, a distortion strains the crystal by up to 2.1% and shifts atoms by up to 0.09 Å, which is averaged out in the structure that is given. Before that averaging, Cr2 has 3 N (2 at 2.02 and 1 at 2.09 Å)."]}, "run_times": {"relaxation_and_ground_state": ["The learned potential PET-OMat, first guess at the structure, which DFT may not use (8 atoms): 8 s on 4 vCPUs (Intel Xeon).", "r²SCAN single point, 15 runs (8 atoms): from 9 s (588 k-points, light settings) to 29 s (1,156 k-points, spin-polarised) on 4 vCPUs (AMD EPYC), summing to 4.5 min.", "r²SCAN single point, 16 runs (16 atoms, spin-polarised): from 9 s (294 k-points, light settings) to 40 s (480 k-points) on 16 vCPUs (AMD EPYC), summing to 4.3 min.", "r²SCAN relaxation (8 atoms, 507 k-points, spin-polarised, 15 steps): 2.5 min on 16 vCPUs (AMD EPYC).", "r²SCAN relaxation, 5 runs (spin-polarised): from 19 s (8 atoms, 1,156 k-points, 5 steps) to 43 s (16 atoms, 216 k-points, 8 steps) on 16 vCPUs (AMD EPYC), summing to 2.7 min.", "r²SCAN single point with band energies (16 atoms, 480 k-points, bands at 237 k-points, spin-polarised): 50 s on 16 vCPUs (AMD EPYC).", "Together these used 3.1 vCPU-hours."]}}